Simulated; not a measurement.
{"material": "V₂AlC on F-terminated diamond(110)", "family": "contacts to diamond", "design": {"semiconductor": "diamond", "face": "(110)", "contact": "V2AlC", "termination": "F"}, "name": "V₂AlC on F-terminated diamond(110)", "semiconductor": "diamond", "semiconductor_face": "(110)", "contact": "V2AlC", "contact_structure": "MAX phase", "contact_space_group": "P6_3/mmc", "spin": "none, so any magnetic order is left out", "terminating_element": "F", "segregated_element": null, "method": "Periodic cells of alternating semiconductor and contact, each with two interfaces and its own orientation of the contact, which takes the strain. The learned potential PET-MAD chose each cell's endings and arrangement. Our DFT code then relaxed all but the semiconductor's middle in r²SCAN (PAW, 480 eV). A barrier joins r²SCAN's Fermi level to the bulk's HSE06 band edges through the electrostatic potential in that middle, with spin–orbit coupling in the valence edge. It and the interface energy are means of the cell's two interfaces. The interface energy is against the bulk semiconductor and the strained contact, whose strain energy is the learned potential's, at the chemical potentials given, which are in the middle of any range that is left free, and against the pure element for any added atoms. That with no reservoir has each cell at the potentials that favour it least, of those that the two crystals allow. A relaxation has settled once its forces are under 0.12 eV/Å and the next step promises under 0.03 eV, or once they are under 0.35 eV/Å and two steps have gained under 0.03 eV.", "check_against_measurements": {"summary": "This method failed its comparison with measurements on such contacts. Against published hole barriers of 38 contacts on bare or terminated diamond, it was 0.62 eV off (root mean square), and 0.31 eV too high on average. The difference between two contacts or terminations was 0.66 eV off, which ties with the 0.67 eV of predicting none. Compounds and interface energies are unchecked. That comparison came before terminated faces were made to keep their order, and a rerun of most of those cases was no better. The calculated gap is 5.30 eV, against a measured 5.47 (as quoted by Baumann and Nemanich, Journal of Applied Physics 83, 2072, 1998). So these values are this method's, and aren't known to be a real contact's.", "properties": {}}, "notes": ["with one cell, the barrier is that of the arrangement found, and another search could give a different one", "the interface energy includes the added atoms' binding, against their own gas or crystal, so it can be negative", "every interface is clean and at 0 K; the search lets the outer 3 to 4 Å of each crystal mix, which for a reactive metal can take up most or all of the contact, as that may be only 11 Å thick", "the search is short and can miss the lowest arrangement, and the barriers have no image lowering or band bending", "the k-mesh is shifted to leave out the zone's centre, so states at a band's very edge aren't sampled; a negative barrier means that the Fermi level lies in the band, and its size is rough", "VASP supplied the band edges' small steps from the k-mesh to the true extrema, and the spin–orbit shift", "each face has one terminating atom for each of its outer atoms, and the search favoured arrangements that keep that layer on it under the contact"], "caution": "Some of these results are doubtful; see the notes after them.", "electron_barrier_eV": 1.24, "hole_barrier_eV": 4.06, "hse06_band_gap_eV": 5.3, "interface_energy_J_per_m2": -2.48, "interface_energy_with_no_reservoir_J_per_m2": -1.1, "values_are": "means over the cells", "cells_without_a_result": 0, "barrier_standard_error_eV": 0.23, "barrier_standard_error_is": "from the 0.23 eV by which such a contact's cells usually scatter", "chemical_potentials_against_the_elements_eV": {"C": 0.0, "V": -0.62, "Al": -1.24}, "cells": [{"contact_face": "(0001)", "contact_strains_percent": [0.8, -1.3], "area_angstrom2": 35.9, "formula": "C111Al10F16V30", "electron_barrier_eV": 1.24, "hole_barrier_eV": 4.06, "interface_energy_J_per_m2": -2.48, "k_mesh": [6, 4, 1], "largest_force_eV_per_angstrom": 0.365, "relaxation_settled": false, "thickest_mixed_layer_angstrom": 0.0, "contact_atoms": 55, "contact_atoms_over_3.6_angstrom_from_the_semiconductors": 55, "structure_from_the_learned_potential": {"lattice_angstrom": [[-5.035, 0.0, 0.0], [-2.518, -7.121, 0.0], [2.971, 2.563, 36.173]], "species": ["V", "V", "V", "V", "V", "C", "C", "C", "C", "C", "V", "V", "V", "V", "V", "F", "F", "F", "F", "F", "F", "F", "F", "C", "C", "C", "C", "C", "C", "C", "C", "C", "C", "C", "C", "C", "C", "C", "C", "C", "C", "C", "C", "C", "C", "C", "C", "C", "C", "C", "C", "C", "C", "C", "C", "C", "C", "C", "C", "C", "C", "C", "C", "C", "C", "C", "C", "C", "C", "C", "C", "C", "C", "C", "C", "C", "C", "C", "C", "C", "C", "C", "C", "C", "C", "C", "C", "C", "C", "C", "C", "C", "C", "C", "C", "C", "C", "C", "C", "C", "C", "C", "C", "C", "C", "C", "C", "C", "C", "C", "C", "C", "C", "C", "C", "C", "C", "C", "C", "F", "F", "F", "F", "F", "F", "F", "F", "V", "V", "V", "V", "V", "C", "C", "C", "C", "C", "V", "V", "V", "V", "V", "Al", "Al", "Al", "Al", "Al", "V", "V", "V", "V", "V", "C", "C", "C", "C", "C", "V", "V", "V", "V", "V", "Al", "Al", "Al", "Al", "Al"], "cartesian_positions_angstrom": [[-1.7, -2.76, -12.615], [-6.73, -5.612, -12.614], [-4.218, -4.189, -12.613], [-4.216, -7.03, -12.611], [-4.209, -1.342, -12.612], [-0.866, -1.344, -11.454], [-3.372, -5.618, -11.442], [-5.895, -4.184, -11.448], [-5.894, -7.028, -11.445], [-3.369, -2.76, -11.44], [-2.534, -4.192, -10.42], [-2.533, -7.065, -10.414], [-5.046, -2.764, -10.413], [-2.535, -1.314, -10.388], [-5.047, -5.6, -10.393], [-2.52, -4.11, -8.255], [-2.516, -0.565, -8.248], [-5.036, -4.101, -8.237], [-5.048, -0.529, -8.228], [-1.258, -2.397, -8.033], [-3.807, -5.951, -8.04], [-6.274, -5.96, -8.046], [-3.776, -2.388, -8.036], [-2.523, -4.5, -6.884], [-5.044, -4.487, -6.874], [-2.518, -0.945, -6.882], [-5.033, -0.928, -6.87], [-3.788, -5.322, -6.835], [-6.295, -5.325, -6.838], [-1.254, -1.754, -6.83], [-3.779, -1.756, -6.829], [-2.516, -3.545, -5.682], [-5.036, -3.541, -5.676], [-5.037, -7.102, -5.687], [-2.517, -7.094, -5.676], [-6.293, -6.237, -5.648], [-3.775, -2.684, -5.651], [-1.258, -2.681, -5.651], [-3.778, -6.242, -5.649], [-2.524, -4.46, -4.411], [-5.039, -4.45, -4.406], [-2.52, -0.894, -4.411], [-3.786, -5.34, -4.4], [-5.035, -0.897, -4.41], [-3.777, -1.783, -4.4], [-6.295, -5.339, -4.396], [-1.262, -1.777, -4.401], [-5.036, -3.561, -3.147], [-6.294, -6.231, -3.147], [-2.518, -3.561, -3.147], [-3.777, -6.231, -3.147], [-2.518, 0.0, -3.147], [-3.777, -2.67, -3.147], [0.0, 0.0, -3.147], [-1.259, -2.67, -3.147], [-3.777, -1.78, -1.888], [-5.036, -4.451, -1.888], [-1.259, -1.78, -1.888], [-2.518, -4.451, -1.888], [-3.777, -5.341, -1.888], [-2.518, -0.89, -1.888], [-6.294, -5.341, -1.888], [-5.036, -0.89, -1.888], [-2.518, 0.0, -0.629], [-3.777, -2.67, -0.629], [0.0, 0.0, -0.629], [-1.259, -2.67, -0.629], [-2.518, -3.561, -0.629], [-3.777, -6.231, -0.629], [-5.036, -3.561, -0.629], [-6.294, -6.231, -0.629], [-3.777, -5.341, 0.629], [-2.518, -0.89, 0.629], [-6.294, -5.341, 0.629], [-5.036, -0.89, 0.629], [-1.259, -1.78, 0.629], [-2.518, -4.451, 0.629], [-3.777, -1.78, 0.629], [-5.036, -4.451, 0.629], [-2.518, -3.561, 1.888], [-3.777, -6.231, 1.888], [-5.036, -3.561, 1.888], [-6.294, -6.231, 1.888], [0.0, 0.0, 1.888], [-1.259, -2.67, 1.888], [-2.518, 0.0, 1.888], [-3.777, -2.67, 1.888], [-1.259, -1.78, 3.147], [-2.518, -4.451, 3.147], [-3.777, -1.78, 3.147], [-5.036, -4.451, 3.147], [-6.294, -5.341, 3.147], [-5.036, -0.89, 3.147], [-3.777, -5.341, 3.147], [-2.518, -0.89, 3.147], [-5.033, -7.119, 4.399], [-5.034, -3.559, 4.398], [-2.521, -3.561, 4.402], [-7.552, -7.119, 4.4], [-3.776, -6.23, 4.416], [-3.777, -2.67, 4.413], [-1.261, -2.677, 4.406], [-6.292, -6.233, 4.41], [-5.038, -4.456, 5.651], [-2.519, -4.455, 5.658], [-2.519, -0.9, 5.652], [-5.036, -0.903, 5.648], [-3.775, -1.764, 5.692], [-3.778, -5.316, 5.691], [-6.296, -5.318, 5.68], [-1.261, -1.762, 5.679], [-5.04, -3.538, 6.834], [-2.52, -7.104, 6.833], [-2.515, -3.538, 6.844], [-5.04, -7.097, 6.833], [-1.26, -2.709, 6.875], [-3.778, -2.722, 6.885], [-6.299, -6.274, 6.872], [-3.778, -6.278, 6.886], [-5.038, -4.164, 8.048], [-5.023, -0.61, 8.047], [-2.523, -4.166, 8.057], [-2.534, -0.61, 8.043], [-1.26, -2.308, 8.232], [-6.298, -5.88, 8.238], [-3.776, -2.325, 8.251], [-3.783, -5.883, 8.261], [-3.762, -0.185, 10.384], [-3.756, -3.021, 10.389], [-6.279, -4.471, 10.405], [-1.239, -1.65, 10.411], [-3.757, -5.904, 10.419], [-2.924, -4.466, 11.434], [-0.401, -0.202, 11.44], [-2.917, -1.611, 11.441], [-5.435, -5.89, 11.442], [-5.427, -3.05, 11.45], [-2.08, -3.048, 12.608], [-7.107, -5.892, 12.61], [-4.591, -1.614, 12.608], [-2.078, -0.195, 12.61], [-4.589, -4.465, 12.612], [-1.225, -1.62, 14.776], [-3.742, -0.194, 14.778], [-3.742, -5.892, 14.776], [-6.26, -4.468, 14.777], [-3.742, -3.042, 14.777], [-4.594, -1.624, 16.952], [-2.075, -0.2, 16.952], [-7.111, -5.897, 16.952], [-4.593, -4.473, 16.952], [-2.076, -3.049, 16.952], [-5.436, -3.048, 18.081], [-2.919, -1.624, 18.082], [-0.401, -0.199, 18.082], [-5.436, -5.896, 18.082], [-2.918, -4.472, 18.082], [-1.241, -1.624, 19.213], [-3.759, -0.2, 19.212], [-3.759, -5.896, 19.213], [-6.276, -4.472, 19.212], [-3.759, -3.048, 19.212], [-4.611, -1.623, 21.385], [-2.092, -0.2, 21.385], [-7.128, -5.895, 21.384], [-4.61, -4.472, 21.385], [-2.093, -3.047, 21.383]]}, "structure_relaxed_in_r2scan": {"lattice_angstrom": [[-5.035, 0.0, 0.0], [-2.518, -7.121, 0.0], [2.982, 2.626, 38.715]], "species": ["V", "V", "V", "V", "V", "C", "C", "C", "C", "C", "V", "V", "V", "V", "V", "F", "F", "F", "F", "F", "F", "F", "F", "C", "C", "C", "C", "C", "C", "C", "C", "C", "C", "C", "C", "C", "C", "C", "C", "C", "C", "C", "C", "C", "C", "C", "C", "C", "C", "C", "C", "C", "C", "C", "C", "C", "C", "C", "C", "C", "C", "C", "C", "C", "C", "C", "C", "C", "C", "C", "C", "C", "C", "C", "C", "C", "C", "C", "C", "C", "C", "C", "C", "C", "C", "C", "C", "C", "C", "C", "C", "C", "C", "C", "C", "C", "C", "C", "C", "C", "C", "C", "C", "C", "C", "C", "C", "C", "C", "C", "C", "C", "C", "C", "C", "C", "C", "C", "C", "F", "F", "F", "F", "F", "F", "F", "F", "V", "V", "V", "V", "V", "C", "C", "C", "C", "C", "V", "V", "V", "V", "V", "Al", "Al", "Al", "Al", "Al", "V", "V", "V", "V", "V", "C", "C", "C", "C", "C", "V", "V", "V", "V", "V", "Al", "Al", "Al", "Al", "Al"], "cartesian_positions_angstrom": [[-1.696, -2.824, -14.015], [-6.73, -5.676, -14.014], [-4.211, -4.252, -14.017], [-4.212, -7.1, -14.012], [-4.211, -1.4, -14.014], [-0.854, -1.401, -12.861], [-3.372, -5.674, -12.862], [-5.889, -4.249, -12.869], [-5.888, -7.097, -12.859], [-3.371, -2.824, -12.863], [-2.525, -4.25, -11.816], [-2.526, -7.098, -11.81], [-5.044, -2.83, -11.818], [-2.525, -1.402, -11.807], [-5.044, -5.671, -11.811], [-2.513, -3.923, -8.072], [-2.509, -0.359, -8.075], [-5.035, -3.921, -8.072], [-5.038, -0.358, -8.07], [-1.269, -2.203, -8.141], [-3.78, -5.766, -8.142], [-6.288, -5.755, -8.146], [-3.785, -2.195, -8.146], [-2.515, -4.477, -6.851], [-5.032, -4.472, -6.853], [-2.522, -0.91, -6.855], [-5.041, -0.911, -6.852], [-3.776, -5.308, -6.875], [-6.29, -5.306, -6.875], [-1.264, -1.745, -6.875], [-3.782, -1.745, -6.875], [-2.517, -3.547, -5.661], [-5.036, -3.547, -5.66], [-5.036, -7.108, -5.659], [-2.519, -7.109, -5.657], [-6.296, -6.244, -5.67], [-3.777, -2.683, -5.67], [-1.259, -2.682, -5.67], [-3.776, -6.244, -5.67], [-2.517, -4.449, -4.406], [-5.035, -4.45, -4.406], [-2.519, -0.888, -4.404], [-3.776, -5.338, -4.408], [-5.038, -0.89, -4.404], [-3.778, -1.777, -4.408], [-6.294, -5.339, -4.408], [-1.261, -1.778, -4.408], [-5.036, -3.561, -3.147], [-6.294, -6.231, -3.147], [-2.518, -3.561, -3.147], [-3.777, -6.231, -3.147], [-2.518, 0.0, -3.147], [-3.777, -2.67, -3.147], [0.0, 0.0, -3.147], [-1.259, -2.67, -3.147], [-3.777, -1.78, -1.888], [-5.036, -4.451, -1.888], [-1.259, -1.78, -1.888], [-2.518, -4.451, -1.888], [-3.777, -5.341, -1.888], [-2.518, -0.89, -1.888], [-6.294, -5.341, -1.888], [-5.036, -0.89, -1.888], [-2.518, 0.0, -0.629], [-3.777, -2.67, -0.629], [0.0, 0.0, -0.629], [-1.259, -2.67, -0.629], [-2.518, -3.561, -0.629], [-3.777, -6.231, -0.629], [-5.036, -3.561, -0.629], [-6.294, -6.231, -0.629], [-3.777, -5.341, 0.629], [-2.518, -0.89, 0.629], [-6.294, -5.341, 0.629], [-5.036, -0.89, 0.629], [-1.259, -1.78, 0.629], [-2.518, -4.451, 0.629], [-3.777, -1.78, 0.629], [-5.036, -4.451, 0.629], [-2.518, -3.561, 1.888], [-3.777, -6.231, 1.888], [-5.036, -3.561, 1.888], [-6.294, -6.231, 1.888], [0.0, 0.0, 1.888], [-1.259, -2.67, 1.888], [-2.518, 0.0, 1.888], [-3.777, -2.67, 1.888], [-1.259, -1.78, 3.147], [-2.518, -4.451, 3.147], [-3.777, -1.78, 3.147], [-5.036, -4.451, 3.147], [-6.294, -5.341, 3.147], [-5.036, -0.89, 3.147], [-3.777, -5.341, 3.147], [-2.518, -0.89, 3.147], [-5.035, -7.116, 4.408], [-5.034, -3.558, 4.412], [-2.515, -3.559, 4.411], [-7.553, -7.117, 4.411], [-3.776, -6.233, 4.404], [-3.774, -2.673, 4.402], [-1.258, -2.672, 4.404], [-6.294, -6.23, 4.404], [-5.032, -4.472, 5.672], [-2.516, -4.472, 5.672], [-2.516, -0.907, 5.67], [-5.035, -0.908, 5.673], [-3.775, -1.772, 5.654], [-3.773, -5.332, 5.659], [-6.293, -5.335, 5.658], [-1.258, -1.77, 5.656], [-5.033, -3.534, 6.881], [-2.518, -7.092, 6.88], [-2.515, -3.53, 6.876], [-5.033, -7.092, 6.876], [-1.256, -2.698, 6.85], [-3.775, -2.696, 6.847], [-6.293, -6.259, 6.848], [-3.776, -6.257, 6.851], [-5.023, -3.981, 8.158], [-5.039, -0.401, 8.163], [-2.521, -3.974, 8.151], [-2.518, -0.408, 8.154], [-1.264, -2.12, 8.056], [-6.303, -5.675, 8.054], [-3.775, -2.121, 8.054], [-3.774, -5.674, 8.061], [-3.759, -0.195, 11.572], [-3.755, -3.053, 11.58], [-6.28, -4.47, 11.577], [-1.241, -1.619, 11.577], [-3.754, -5.893, 11.579], [-2.911, -4.47, 12.641], [-0.393, -0.198, 12.633], [-2.912, -1.622, 12.626], [-5.43, -5.894, 12.629], [-5.428, -3.045, 12.626], [-2.068, -3.041, 13.782], [-7.105, -5.893, 13.783], [-4.587, -1.619, 13.78], [-2.072, -0.196, 13.78], [-4.591, -4.468, 13.783], [-1.209, -1.621, 15.958], [-3.726, -0.198, 15.958], [-3.728, -5.895, 15.958], [-6.245, -4.47, 15.959], [-3.727, -3.046, 15.958], [-4.582, -1.618, 18.124], [-2.065, -0.194, 18.124], [-7.1, -5.891, 18.124], [-4.583, -4.467, 18.124], [-2.065, -3.042, 18.124], [-5.427, -3.045, 19.244], [-2.909, -1.621, 19.244], [-0.391, -0.197, 19.244], [-5.427, -5.894, 19.244], [-2.909, -4.47, 19.243], [-1.235, -1.624, 20.362], [-3.753, -0.2, 20.362], [-3.753, -5.897, 20.362], [-6.271, -4.473, 20.362], [-3.753, -3.049, 20.362], [-4.608, -1.621, 22.525], [-2.09, -0.196, 22.526], [-7.126, -5.893, 22.526], [-4.609, -4.469, 22.526], [-2.091, -3.046, 22.526]]}}], "notes_on_the_results": {"notes": ["the relaxation of cell 1 stopped before it had settled, so those values aren't a fully relaxed interface's", "the search could add or remove atoms at the chemical potentials given, as if from a reservoir, and the interface energy includes what that gained; had the two crystals been their only source, with pure elements left over, the same cells would give −1.10 J/m², or less if those elements reacted in turn"]}, "run_times": ["structure search with the learned potential PET-MAD (167 atoms): 1,289 s on 16 vCPUs (AMD EPYC).", "r²SCAN relaxation in our DFT code (167 atoms): 589 s on 16 vCPUs (AMD EPYC).", "r²SCAN single point in our DFT code (167 atoms): 450 s on 16 vCPUs (AMD EPYC)."]}